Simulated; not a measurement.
{"material": "amorphous Hf₂In₂O₇ on GaN", "family": "amorphous insulators on GaN and silicon carbide", "design": {"channel": "GaN", "host": "In", "guest": "Hf", "share": 0.5, "nitrogen": 0}, "what": "one periodic stack of amorphous Hf₂In₂O₇ and GaN(0001), with two interfaces", "formula": "Ga120Hf20In20H18N120O79", "method": "Quenched from the melt with the learned potential PET-MAD, and partly relaxed in r²SCAN with the channel's inner planes held. The barriers use this stack's line-up, HSE06 edges for the channel, and dielectric-dependent PBE0 edges for the vibrating glass. The channel is two mirrored halves, whose backs are capped with hydrogen and face each other across a gap.", "check_against_measurements": {"summary": "Barriers for holes were compared with 18 photoemission values from three groups, mostly of simple oxides on GaN. A change of insulator within one group's values was 0.63 eV off, against 1.03 eV for predicting no change, but among the metal oxides alone it was hardly better than predicting no change. Barriers for electrons failed the same check (1.6 eV off, no better than no change), and oxynitrides, the interface's own dipole and the other properties are unchecked.", "properties": {"barrier for holes": {"bar": "missed, with an error in a change of 0.63 eV, where 0.5 was allowed and predicting no change gives 1.03", "least_change_taken_as_resolved": "0.65 eV"}}, "failed": {"barrier for electrons": "an error in a change of 1.63 eV, against a bar of 0.50 and 1.60 for predicting no change"}}, "known_limit": "Against 12 measured cases on GaN and SiC, ten of this method's conduction edges were within about 0.8 eV, as often high as low. MgO's was about 3 eV too low, and that of an oxide of Al and Ti 1.5 eV too high. So a change in the barrier for electrons between insulators was no better than predicting none.", "caveats": ["By our own rule, a cell is partly crystallised if its cations' strongest Bragg peak is over half a perfect crystal's. Glassy ones have 0.15 to 0.4 of it, and some lie between.", "The hybrid's gaps of these glasses can miss those of real films by about 2 eV either way. Silica's is 9.9 eV against a measured 8.9 (Afanas'ev and Stesmans, 2000), and MgO's barriers on GaN are 2.3 eV for holes and 0.1 for electrons, against a measured 1.2 and 2.8 (Supardan and colleagues, 2019)."], "against_photoemission": "This very pair wasn't compared. In the check's HfO₂ on GaN, the barrier for holes is 0.31 eV above the median of 2 series of measurements (whose values span 1.3 eV). This design may miss by another amount.", "quench_ps": 13.8, "partly_crystallised": false, "strongest_bragg_peak_of_the_cations": 0.266, "barriers_ev": {"electrons": -0.229, "holes": 1.322}, "r2scan_gap_at_one_k_point_ev": 2.14, "largest_force_left_ev_angstrom": 0.058, "structure_from_learned_potential": {"lattice_angstrom": [[9.567, 5.524, 0.0], [-9.567, 5.524, 0.0], [0.0, 0.0, 47.162]], "sites_fractional": [["Ga", 0.0033, 0.5032, 0.5953], ["Ga", 0.1695, 0.8372, 0.5971], ["Ga", 0.0017, 0.0038, 0.5945], ["Ga", 0.168, 0.34, 0.5939], ["Ga", 0.336, 0.6698, 0.5951], ["Ga", 0.3316, 0.1699, 0.5955], ["Ga", 0.5018, 0.5008, 0.5959], ["Ga", 0.6668, 0.8336, 0.5933], ["Ga", 0.5024, 0.0001, 0.5952], ["Ga", 0.67, 0.3349, 0.5943], ["Ga", 0.8332, 0.6702, 0.5957], ["Ga", 0.8343, 0.168, 0.5952], ["N", 0.169, 0.6704, 0.5821], ["N", 0.3351, 0.0032, 0.5825], ["N", 0.1666, 0.1709, 0.5814], ["N", 0.3376, 0.5041, 0.5813], ["N", 0.5009, 0.8345, 0.5808], ["N", 0.5007, 0.3327, 0.5817], ["N", 0.6675, 0.667, 0.5811], ["N", 0.8342, 0.0018, 0.5811], ["N", 0.6668, 0.1668, 0.5813], ["N", 0.837, 0.5055, 0.5818], ["N", 0.0022, 0.836, 0.5822], ["N", 0.9999, 0.3364, 0.5809], ["Ga", 0.167, 0.6674, 0.5405], ["Ga", 0.3334, 0.0002, 0.5407], ["Ga", 0.1669, 0.1672, 0.5399], ["Ga", 0.3345, 0.5009, 0.54], ["Ga", 0.4998, 0.8334, 0.5397], ["Ga", 0.4999, 0.3331, 0.5402], ["Ga", 0.6668, 0.6661, 0.5399], ["Ga", 0.8337, 0.0006, 0.5398], ["Ga", 0.6665, 0.1664, 0.54], ["Ga", 0.8342, 0.5011, 0.5402], ["Ga", 0.0005, 0.8333, 0.5405], ["Ga", 0.9998, 0.3338, 0.5399], ["N", 0.0, 0.5, 0.5263], ["N", 0.1667, 0.8333, 0.5263], ["N", 0.0, 0.0, 0.5263], ["N", 0.1667, 0.3333, 0.5263], ["N", 0.3333, 0.6667, 0.5263], ["N", 0.3333, 0.1667, 0.5263], ["N", 0.5, 0.5, 0.5263], ["N", 0.6667, 0.8333, 0.5263], ["N", 0.5, 0.0, 0.5263], ["N", 0.6667, 0.3333, 0.5263], ["N", 0.8333, 0.6667, 0.5263], ["N", 0.8333, 0.1667, 0.5263], ["Ga", 0.0, 0.5, 0.4848], ["Ga", 0.1667, 0.8333, 0.4848], ["Ga", 0.0, 0.0, 0.4848], ["Ga", 0.1667, 0.3333, 0.4848], ["Ga", 0.3333, 0.6667, 0.4848], ["Ga", 0.3333, 0.1667, 0.4848], ["Ga", 0.5, 0.5, 0.4848], ["Ga", 0.6667, 0.8333, 0.4848], ["Ga", 0.5, 0.0, 0.4848], ["Ga", 0.6667, 0.3333, 0.4848], ["Ga", 0.8333, 0.6667, 0.4848], ["Ga", 0.8333, 0.1667, 0.4848], ["N", 0.1667, 0.6667, 0.4712], ["N", 0.3333, 1.0, 0.4712], ["N", 0.1667, 0.1667, 0.4712], ["N", 0.3333, 0.5, 0.4712], ["N", 0.5, 0.8333, 0.4712], ["N", 0.5, 0.3333, 0.4712], ["N", 0.6667, 0.6667, 0.4712], ["N", 0.8333, 1.0, 0.4712], ["N", 0.6667, 0.1667, 0.4712], ["N", 0.8333, 0.5, 0.4712], ["N", 0.0, 0.8333, 0.4712], ["N", 1.0, 0.3333, 0.4712], ["Ga", 0.1667, 0.6667, 0.4297], ["Ga", 0.3333, 1.0, 0.4297], ["Ga", 0.1667, 0.1667, 0.4297], ["Ga", 0.3333, 0.5, 0.4297], ["Ga", 0.5, 0.8333, 0.4297], ["Ga", 0.5, 0.3333, 0.4297], ["Ga", 0.6667, 0.6667, 0.4297], ["Ga", 0.8333, 1.0, 0.4297], ["Ga", 0.6667, 0.1667, 0.4297], ["Ga", 0.8333, 0.5, 0.4297], ["Ga", 0.0, 0.8333, 0.4297], ["Ga", 1.0, 0.3333, 0.4297], ["N", 0.0, 0.5, 0.4161], ["N", 0.1667, 0.8333, 0.4161], ["N", 0.0, 0.0, 0.4161], ["N", 0.1667, 0.3333, 0.4161], ["N", 0.3333, 0.6667, 0.4161], ["N", 0.3333, 0.1667, 0.4161], ["N", 0.5, 0.5, 0.4161], ["N", 0.6667, 0.8333, 0.4161], ["N", 0.5, 0.0, 0.4161], ["N", 0.6667, 0.3333, 0.4161], ["N", 0.8333, 0.6667, 0.4161], ["N", 0.8333, 0.1667, 0.4161], ["Ga", 0.0, 0.5, 0.3746], ["Ga", 0.1667, 0.8333, 0.3746], ["Ga", 0.0, 0.0, 0.3746], ["Ga", 0.1667, 0.3333, 0.3746], ["Ga", 0.3333, 0.6667, 0.3746], ["Ga", 0.3333, 0.1667, 0.3746], ["Ga", 0.5, 0.5, 0.3746], ["Ga", 0.6667, 0.8333, 0.3746], ["Ga", 0.5, 0.0, 0.3746], ["Ga", 0.6667, 0.3333, 0.3746], ["Ga", 0.8333, 0.6667, 0.3746], ["Ga", 0.8333, 0.1667, 0.3746], ["N", 0.1667, 0.6667, 0.3611], ["N", 0.3333, 1.0, 0.3611], ["N", 0.1667, 0.1667, 0.3611], ["N", 0.3333, 0.5, 0.3611], ["N", 0.5, 0.8333, 0.3611], ["N", 0.5, 0.3333, 0.3611], ["N", 0.6667, 0.6667, 0.3611], ["N", 0.8333, 1.0, 0.3611], ["N", 0.6667, 0.1667, 0.3611], ["N", 0.8333, 0.5, 0.3611], ["N", 0.0, 0.8333, 0.3611], ["N", 1.0, 0.3333, 0.3611], ["H", 0.3333, 1.0, 0.3394], ["H", 0.1667, 0.1667, 0.3394], ["H", 0.3333, 0.5, 0.3394], ["H", 0.5, 0.8333, 0.3394], ["H", 0.6667, 0.6667, 0.3394], ["H", 0.6667, 0.1667, 0.3394], ["H", 0.8333, 0.5, 0.3394], ["H", 0.0, 0.8333, 0.3394], ["H", 1.0, 0.3333, 0.3394], ["Ga", 0.9987, 0.4985, 0.9997], ["Ga", 0.1656, 0.8318, 0.9998], ["Ga", 0.0028, 0.9996, 0.9996], ["Ga", 0.1645, 0.3322, 0.0013], ["Ga", 0.336, 0.6658, 0.9993], ["Ga", 0.3337, 0.1641, 0.001], ["Ga", 0.505, 0.5053, 0.0004], ["Ga", 0.6692, 0.835, 0.9984], ["Ga", 0.4978, 0.9978, 0.0003], ["Ga", 0.668, 0.3362, 0.0003], ["Ga", 0.8346, 0.6659, 0.999], ["Ga", 0.8343, 0.1646, 0.0003], ["N", 0.1675, 0.6649, 0.013], ["N", 0.3325, 0.9976, 0.014], ["N", 0.1689, 0.1671, 0.0142], ["N", 0.3333, 0.5003, 0.0139], ["N", 0.502, 0.8334, 0.013], ["N", 0.5007, 0.3335, 0.0136], ["N", 0.6712, 0.6717, 0.0134], ["N", 0.8342, 0.9993, 0.0134], ["N", 0.666, 0.1656, 0.0131], ["N", 0.8345, 0.4994, 0.014], ["N", 0.0007, 0.831, 0.0136], ["N", 0.9977, 0.3323, 0.0137], ["Ga", 0.1669, 0.6664, 0.0545], ["Ga", 0.3331, 0.9995, 0.0552], ["Ga", 0.1668, 0.1664, 0.0551], ["Ga", 0.3335, 0.5004, 0.0549], ["Ga", 0.5006, 0.8331, 0.0546], ["Ga", 0.5003, 0.3335, 0.0549], ["Ga", 0.6679, 0.6679, 0.0546], ["Ga", 0.8334, 0.9995, 0.0546], ["Ga", 0.6668, 0.1667, 0.0547], ["Ga", 0.8338, 0.5003, 0.055], ["Ga", 0.9999, 0.8327, 0.0546], ["Ga", 0.9996, 0.3334, 0.0551], ["N", 0.0, 0.5, 0.0686], ["N", 0.1667, 0.8333, 0.0686], ["N", 0.0, 0.0, 0.0686], ["N", 0.1667, 0.3333, 0.0686], ["N", 0.3333, 0.6667, 0.0686], ["N", 0.3333, 0.1667, 0.0686], ["N", 0.5, 0.5, 0.0686], ["N", 0.6667, 0.8333, 0.0686], ["N", 0.5, 0.0, 0.0686], ["N", 0.6667, 0.3333, 0.0686], ["N", 0.8333, 0.6667, 0.0686], ["N", 0.8333, 0.1667, 0.0686], ["Ga", 0.0, 0.5, 0.1101], ["Ga", 0.1667, 0.8333, 0.1101], ["Ga", 0.0, 0.0, 0.1101], ["Ga", 0.1667, 0.3333, 0.1101], ["Ga", 0.3333, 0.6667, 0.1101], ["Ga", 0.3333, 0.1667, 0.1101], ["Ga", 0.5, 0.5, 0.1101], ["Ga", 0.6667, 0.8333, 0.1101], ["Ga", 0.5, 0.0, 0.1101], ["Ga", 0.6667, 0.3333, 0.1101], ["Ga", 0.8333, 0.6667, 0.1101], ["Ga", 0.8333, 0.1667, 0.1101], ["N", 0.1667, 0.6667, 0.1237], ["N", 0.3333, 1.0, 0.1237], ["N", 0.1667, 0.1667, 0.1237], ["N", 0.3333, 0.5, 0.1237], ["N", 0.5, 0.8333, 0.1237], ["N", 0.5, 0.3333, 0.1237], ["N", 0.6667, 0.6667, 0.1237], ["N", 0.8333, 1.0, 0.1237], ["N", 0.6667, 0.1667, 0.1237], ["N", 0.8333, 0.5, 0.1237], ["N", 0.0, 0.8333, 0.1237], ["N", 1.0, 0.3333, 0.1237], ["Ga", 0.1667, 0.6667, 0.1652], ["Ga", 0.3333, 1.0, 0.1652], ["Ga", 0.1667, 0.1667, 0.1652], ["Ga", 0.3333, 0.5, 0.1652], ["Ga", 0.5, 0.8333, 0.1652], ["Ga", 0.5, 0.3333, 0.1652], ["Ga", 0.6667, 0.6667, 0.1652], ["Ga", 0.8333, 1.0, 0.1652], ["Ga", 0.6667, 0.1667, 0.1652], ["Ga", 0.8333, 0.5, 0.1652], ["Ga", 0.0, 0.8333, 0.1652], ["Ga", 1.0, 0.3333, 0.1652], ["N", 0.0, 0.5, 0.1788], ["N", 0.1667, 0.8333, 0.1788], ["N", 0.0, 0.0, 0.1788], ["N", 0.1667, 0.3333, 0.1788], ["N", 0.3333, 0.6667, 0.1788], ["N", 0.3333, 0.1667, 0.1788], ["N", 0.5, 0.5, 0.1788], ["N", 0.6667, 0.8333, 0.1788], ["N", 0.5, 0.0, 0.1788], ["N", 0.6667, 0.3333, 0.1788], ["N", 0.8333, 0.6667, 0.1788], ["N", 0.8333, 0.1667, 0.1788], ["Ga", 0.0, 0.5, 0.2203], ["Ga", 0.1667, 0.8333, 0.2203], ["Ga", 0.0, 0.0, 0.2203], ["Ga", 0.1667, 0.3333, 0.2203], ["Ga", 0.3333, 0.6667, 0.2203], ["Ga", 0.3333, 0.1667, 0.2203], ["Ga", 0.5, 0.5, 0.2203], ["Ga", 0.6667, 0.8333, 0.2203], ["Ga", 0.5, 0.0, 0.2203], ["Ga", 0.6667, 0.3333, 0.2203], ["Ga", 0.8333, 0.6667, 0.2203], ["Ga", 0.8333, 0.1667, 0.2203], ["N", 0.1667, 0.6667, 0.2338], ["N", 0.3333, 1.0, 0.2338], ["N", 0.1667, 0.1667, 0.2338], ["N", 0.3333, 0.5, 0.2338], ["N", 0.5, 0.8333, 0.2338], ["N", 0.5, 0.3333, 0.2338], ["N", 0.6667, 0.6667, 0.2338], ["N", 0.8333, 1.0, 0.2338], ["N", 0.6667, 0.1667, 0.2338], ["N", 0.8333, 0.5, 0.2338], ["N", 0.0, 0.8333, 0.2338], ["N", 1.0, 0.3333, 0.2338], ["H", 0.3333, 1.0, 0.2555], ["H", 0.1667, 0.1667, 0.2555], ["H", 0.3333, 0.5, 0.2555], ["H", 0.5, 0.8333, 0.2555], ["H", 0.6667, 0.6667, 0.2555], ["H", 0.6667, 0.1667, 0.2555], ["H", 0.8333, 0.5, 0.2555], ["H", 0.0, 0.8333, 0.2555], ["H", 1.0, 0.3333, 0.2555], ["O", 0.8741, 0.8264, 0.7413], ["Hf", 0.8383, 0.8591, 0.6563], ["O", 0.7013, 0.352, 0.6332], ["Hf", 0.1973, 0.0171, 0.8269], ["O", 0.1957, 0.9589, 0.7461], ["O", 0.1286, 0.1496, 0.7489], ["O", 0.174, 0.9935, 0.9068], ["O", 0.7824, 0.111, 0.8543], ["O", 0.1755, 0.3586, 0.6327], ["O", 0.1599, 0.3301, 0.9623], ["O", 0.4622, 0.1082, 0.7404], ["O", 0.3464, 0.6861, 0.9599], ["O", 0.0014, 0.151, 0.9101], ["O", 0.1895, 0.8345, 0.9606], ["In", 0.9465, 0.9972, 0.7724], ["O", 0.8309, 0.1623, 0.9603], ["O", 0.2798, 0.3783, 0.6842], ["In", 0.3664, 0.0322, 0.6564], ["O", 0.8225, 0.0419, 0.742], ["Hf", 0.3226, 0.1675, 0.7589], ["O", 0.6675, 0.8543, 0.9586], ["O", 0.3222, 0.1803, 0.8577], ["O", 0.4765, 0.9351, 0.853], ["O", 0.6526, 0.4759, 0.9062], ["O", 0.8394, 0.8154, 0.9047], ["In", 0.0165, 0.7997, 0.8841], ["Hf", 0.4254, 0.5012, 0.7137], ["O", 0.7594, 0.2073, 0.6949], ["O", 0.2954, 0.9436, 0.8034], ["In", 0.017, 0.6812, 0.6598], ["O", 0.347, 0.6722, 0.6347], ["O", 0.0238, 0.355, 0.6812], ["Hf", 0.155, 0.1489, 0.8874], ["O", 0.5062, 0.5148, 0.9624], ["O", 0.8231, 0.3237, 0.9159], ["O", 0.4528, 0.8025, 0.8024], ["In", 0.3715, 0.6577, 0.7712], ["O", 0.0065, 0.6518, 0.9143], ["O", 0.1752, 0.5038, 0.9133], ["Hf", 0.6215, 0.0944, 0.873], ["O", 0.6158, 0.2594, 0.8593], ["O", 0.5203, 0.4886, 0.6338], ["O", 0.4955, 0.008, 0.9603], ["O", 0.4056, 0.3423, 0.7387], ["O", 0.3076, 0.1602, 0.635], ["O", 0.4951, 0.9754, 0.6344], ["In", 0.9692, 0.1646, 0.8403], ["Hf", 0.9191, 0.1957, 0.711], ["Hf", 0.5057, 0.312, 0.8822], ["O", 0.0043, 0.0831, 0.6896], ["O", 0.0143, 0.5059, 0.6355], ["Hf", 0.2212, 0.5136, 0.6634], ["O", 0.5169, 0.2557, 0.6787], ["O", 0.8276, 0.4972, 0.6792], ["O", 0.5003, 0.1521, 0.9106], ["O", 0.6409, 0.0048, 0.9118], ["O", 0.0152, 0.9971, 0.9621], ["O", 0.1545, 0.6386, 0.6853], ["Hf", 0.5119, 0.8223, 0.6604], ["O", 0.0101, 0.6662, 0.7387], ["In", 0.1078, 0.5574, 0.7262], ["O", 0.2355, 0.9774, 0.6922], ["In", 0.3428, 0.3451, 0.9476], ["In", 0.8641, 0.9605, 0.9348], ["O", 0.175, 0.8445, 0.6363], ["In", 0.3373, 0.3668, 0.8281], ["O", 0.993, 0.0106, 0.6343], ["O", 0.4888, 0.476, 0.8603], ["O", 0.2601, 0.5009, 0.7392], ["O", 0.6187, 0.5563, 0.6965], ["O", 0.0063, 0.5003, 0.9597], ["O", 0.7076, 0.7807, 0.8468], ["In", 0.1359, 0.3308, 0.7682], ["Hf", 0.2811, 0.7811, 0.8283], ["O", 0.6845, 0.3357, 0.9609], ["In", 0.699, 0.8399, 0.7267], ["Hf", 0.1684, 0.6596, 0.9357], ["In", 0.6238, 0.2659, 0.716], ["O", 0.5108, 0.6817, 0.9028], ["O", 0.1696, 0.8519, 0.8521], ["Hf", 0.6946, 0.6624, 0.8792], ["O", 0.9977, 0.1747, 0.7976], ["O", 0.0387, 0.9123, 0.7976], ["Hf", 0.5053, 0.8101, 0.9314], ["O", 0.2883, 0.7606, 0.7452], ["O", 0.9898, 0.3421, 0.7407], ["In", 0.3206, 0.5171, 0.8833], ["O", 0.8451, 0.643, 0.865], ["O", 0.6668, 0.8298, 0.6328], ["O", 0.8359, 0.1832, 0.6336], ["O", 0.151, 0.6544, 0.7995], ["In", 0.0565, 0.9532, 0.7138], ["O", 0.2961, 0.464, 0.7955], ["O", 0.0442, 0.0281, 0.854], ["In", 0.1617, 0.1958, 0.6573], ["Hf", 0.8145, 0.5071, 0.9323], ["In", 0.0076, 0.3205, 0.9332], ["Hf", 0.6254, 0.4459, 0.6606], ["In", 0.8163, 0.6073, 0.7197], ["O", 0.9269, 0.7853, 0.6864], ["Hf", 0.3415, 0.9252, 0.7206], ["O", 0.3051, 0.2017, 0.8003], ["O", 0.1688, 0.3173, 0.8586], ["O", 0.4604, 0.931, 0.6887], ["In", 0.1119, 0.7854, 0.7748], ["O", 0.8337, 0.6892, 0.6357], ["O", 0.3351, 0.8325, 0.9166], ["Hf", 0.8526, 0.3321, 0.6575], ["O", 0.331, 0.6481, 0.851], ["O", 0.5318, 0.6733, 0.7432], ["O", 0.8276, 0.6345, 0.9614], ["O", 0.3291, 0.3198, 0.9048], ["Hf", 0.3181, 0.9992, 0.9349], ["O", 0.4095, 0.6461, 0.6852], ["O", 0.3366, 0.158, 0.9611], ["Hf", 0.6707, 0.1689, 0.9394], ["O", 0.7, 0.8754, 0.6841], ["O", 0.7206, 0.4265, 0.7418], ["In", 0.5454, 0.7972, 0.8394]]}, "structure_after_r2scan": {"lattice_angstrom": [[9.567, 5.524, 0.0], [-9.567, 5.524, 0.0], [0.0, 0.0, 47.162]], "sites_fractional": [["Ga", 0.0016, 0.5007, 0.5953], ["Ga", 0.1678, 0.8347, 0.5968], ["Ga", 0.0002, 0.0017, 0.5942], ["Ga", 0.1666, 0.3378, 0.5938], ["Ga", 0.3343, 0.6672, 0.595], ["Ga", 0.3302, 0.1675, 0.5955], ["Ga", 0.5011, 0.4988, 0.5958], ["Ga", 0.6653, 0.8318, 0.5932], ["Ga", 0.501, 0.9977, 0.5954], ["Ga", 0.6683, 0.3329, 0.5943], ["Ga", 0.8324, 0.6692, 0.5954], ["Ga", 0.8331, 0.1664, 0.5949], ["N", 0.1676, 0.6681, 0.5821], ["N", 0.334, 0.0012, 0.5825], ["N", 0.1656, 0.169, 0.5814], ["N", 0.3366, 0.5021, 0.5814], ["N", 0.4994, 0.8324, 0.5809], ["N", 0.4994, 0.3308, 0.5817], ["N", 0.6662, 0.6654, 0.581], ["N", 0.8328, 0.0, 0.5811], ["N", 0.6654, 0.1649, 0.5813], ["N", 0.8355, 0.5035, 0.5819], ["N", 0.0016, 0.8348, 0.5819], ["N", 0.9989, 0.3347, 0.5808], ["Ga", 0.1668, 0.6671, 0.5404], ["Ga", 0.3334, 0.0001, 0.5406], ["Ga", 0.1667, 0.1671, 0.5399], ["Ga", 0.3344, 0.5007, 0.5401], ["Ga", 0.4997, 0.8333, 0.5397], ["Ga", 0.4998, 0.3329, 0.5402], ["Ga", 0.6666, 0.666, 0.5399], ["Ga", 0.8334, 0.0004, 0.5398], ["Ga", 0.6663, 0.1662, 0.5401], ["Ga", 0.8341, 0.501, 0.5402], ["Ga", 0.0004, 0.8333, 0.5403], ["Ga", 0.9997, 0.3337, 0.5398], ["N", 0.0, 0.5, 0.5263], ["N", 0.1667, 0.8333, 0.5263], ["N", 0.0, 0.0, 0.5263], ["N", 0.1667, 0.3333, 0.5263], ["N", 0.3333, 0.6667, 0.5263], ["N", 0.3333, 0.1667, 0.5263], ["N", 0.5, 0.5, 0.5263], ["N", 0.6667, 0.8333, 0.5263], ["N", 0.5, 0.0, 0.5263], ["N", 0.6667, 0.3333, 0.5263], ["N", 0.8333, 0.6667, 0.5263], ["N", 0.8333, 0.1667, 0.5263], ["Ga", 0.0, 0.5, 0.4848], ["Ga", 0.1667, 0.8333, 0.4848], ["Ga", 0.0, 0.0, 0.4848], ["Ga", 0.1667, 0.3333, 0.4848], ["Ga", 0.3333, 0.6667, 0.4848], ["Ga", 0.3333, 0.1667, 0.4848], ["Ga", 0.5, 0.5, 0.4848], ["Ga", 0.6667, 0.8333, 0.4848], ["Ga", 0.5, 0.0, 0.4848], ["Ga", 0.6667, 0.3333, 0.4848], ["Ga", 0.8333, 0.6667, 0.4848], ["Ga", 0.8333, 0.1667, 0.4848], ["N", 0.1667, 0.6667, 0.4712], ["N", 0.3333, 1.0, 0.4712], ["N", 0.1667, 0.1667, 0.4712], ["N", 0.3333, 0.5, 0.4712], ["N", 0.5, 0.8333, 0.4712], ["N", 0.5, 0.3333, 0.4712], ["N", 0.6667, 0.6667, 0.4712], ["N", 0.8333, 1.0, 0.4712], ["N", 0.6667, 0.1667, 0.4712], ["N", 0.8333, 0.5, 0.4712], ["N", 0.0, 0.8333, 0.4712], ["N", 1.0, 0.3333, 0.4712], ["Ga", 0.1667, 0.6667, 0.4297], ["Ga", 0.3333, 1.0, 0.4297], ["Ga", 0.1667, 0.1667, 0.4297], ["Ga", 0.3333, 0.5, 0.4297], ["Ga", 0.5, 0.8333, 0.4297], ["Ga", 0.5, 0.3333, 0.4297], ["Ga", 0.6667, 0.6667, 0.4297], ["Ga", 0.8333, 1.0, 0.4297], ["Ga", 0.6667, 0.1667, 0.4297], ["Ga", 0.8333, 0.5, 0.4297], ["Ga", 0.0, 0.8333, 0.4297], ["Ga", 1.0, 0.3333, 0.4297], ["N", 0.0, 0.5, 0.4161], ["N", 0.1667, 0.8333, 0.4161], ["N", 0.0, 0.0, 0.4161], ["N", 0.1667, 0.3333, 0.4161], ["N", 0.3333, 0.6667, 0.4161], ["N", 0.3333, 0.1667, 0.4161], ["N", 0.5, 0.5, 0.4161], ["N", 0.6667, 0.8333, 0.4161], ["N", 0.5, 0.0, 0.4161], ["N", 0.6667, 0.3333, 0.4161], ["N", 0.8333, 0.6667, 0.4161], ["N", 0.8333, 0.1667, 0.4161], ["Ga", 0.0, 0.5, 0.3746], ["Ga", 0.1667, 0.8333, 0.3746], ["Ga", 0.0, 0.0, 0.3746], ["Ga", 0.1667, 0.3333, 0.3746], ["Ga", 0.3333, 0.6667, 0.3746], ["Ga", 0.3333, 0.1667, 0.3746], ["Ga", 0.5, 0.5, 0.3746], ["Ga", 0.6667, 0.8333, 0.3746], ["Ga", 0.5, 0.0, 0.3746], ["Ga", 0.6667, 0.3333, 0.3746], ["Ga", 0.8333, 0.6667, 0.3746], ["Ga", 0.8333, 0.1667, 0.3746], ["N", 0.1667, 0.6667, 0.3611], ["N", 0.3333, 1.0, 0.3611], ["N", 0.1667, 0.1667, 0.3611], ["N", 0.3333, 0.5, 0.3611], ["N", 0.5, 0.8333, 0.3611], ["N", 0.5, 0.3333, 0.3611], ["N", 0.6667, 0.6667, 0.3611], ["N", 0.8333, 1.0, 0.3611], ["N", 0.6667, 0.1667, 0.3611], ["N", 0.8333, 0.5, 0.3611], ["N", 0.0, 0.8333, 0.3611], ["N", 1.0, 0.3333, 0.3611], ["H", 0.3333, 1.0, 0.3394], ["H", 0.1667, 0.1667, 0.3394], ["H", 0.3333, 0.5, 0.3394], ["H", 0.5, 0.8333, 0.3394], ["H", 0.6667, 0.6667, 0.3394], ["H", 0.6667, 0.1667, 0.3394], ["H", 0.8333, 0.5, 0.3394], ["H", 0.0, 0.8333, 0.3394], ["H", 1.0, 0.3333, 0.3394], ["Ga", 0.9969, 0.4981, 0.9998], ["Ga", 0.1641, 0.8313, 0.9999], ["Ga", 0.0012, 0.9992, 0.9994], ["Ga", 0.1627, 0.332, 0.0013], ["Ga", 0.3345, 0.6655, 0.9993], ["Ga", 0.3323, 0.1636, 0.0011], ["Ga", 0.5032, 0.5041, 0.0002], ["Ga", 0.6675, 0.8345, 0.9984], ["Ga", 0.4964, 0.9975, 0.0003], ["Ga", 0.6666, 0.3358, 0.0004], ["Ga", 0.8331, 0.6659, 0.9989], ["Ga", 0.8327, 0.1637, 0.0002], ["N", 0.1662, 0.6645, 0.0128], ["N", 0.3314, 0.9972, 0.0138], ["N", 0.1674, 0.1668, 0.0139], ["N", 0.3321, 0.5, 0.0137], ["N", 0.5005, 0.833, 0.0129], ["N", 0.4994, 0.3328, 0.0136], ["N", 0.6693, 0.6709, 0.0132], ["N", 0.8327, 0.9987, 0.0133], ["N", 0.6648, 0.1653, 0.0129], ["N", 0.8332, 0.4994, 0.0139], ["N", 0.9996, 0.8311, 0.0134], ["N", 0.9961, 0.3319, 0.0136], ["Ga", 0.1668, 0.6664, 0.0546], ["Ga", 0.3329, 0.9995, 0.0552], ["Ga", 0.1666, 0.1664, 0.0551], ["Ga", 0.3334, 0.5003, 0.0549], ["Ga", 0.5005, 0.8331, 0.0546], ["Ga", 0.5, 0.3335, 0.055], ["Ga", 0.6676, 0.6679, 0.0546], ["Ga", 0.8331, 0.9994, 0.0547], ["Ga", 0.6666, 0.1666, 0.0547], ["Ga", 0.8336, 0.5004, 0.055], ["Ga", 0.9997, 0.8328, 0.0547], ["Ga", 0.9993, 0.3333, 0.0551], ["N", 0.0, 0.5, 0.0686], ["N", 0.1667, 0.8333, 0.0686], ["N", 0.0, 0.0, 0.0686], ["N", 0.1667, 0.3333, 0.0686], ["N", 0.3333, 0.6667, 0.0686], ["N", 0.3333, 0.1667, 0.0686], ["N", 0.5, 0.5, 0.0686], ["N", 0.6667, 0.8333, 0.0686], ["N", 0.5, 0.0, 0.0686], ["N", 0.6667, 0.3333, 0.0686], ["N", 0.8333, 0.6667, 0.0686], ["N", 0.8333, 0.1667, 0.0686], ["Ga", 0.0, 0.5, 0.1101], ["Ga", 0.1667, 0.8333, 0.1101], ["Ga", 0.0, 0.0, 0.1101], ["Ga", 0.1667, 0.3333, 0.1101], ["Ga", 0.3333, 0.6667, 0.1101], ["Ga", 0.3333, 0.1667, 0.1101], ["Ga", 0.5, 0.5, 0.1101], ["Ga", 0.6667, 0.8333, 0.1101], ["Ga", 0.5, 0.0, 0.1101], ["Ga", 0.6667, 0.3333, 0.1101], ["Ga", 0.8333, 0.6667, 0.1101], ["Ga", 0.8333, 0.1667, 0.1101], ["N", 0.1667, 0.6667, 0.1237], ["N", 0.3333, 1.0, 0.1237], ["N", 0.1667, 0.1667, 0.1237], ["N", 0.3333, 0.5, 0.1237], ["N", 0.5, 0.8333, 0.1237], ["N", 0.5, 0.3333, 0.1237], ["N", 0.6667, 0.6667, 0.1237], ["N", 0.8333, 1.0, 0.1237], ["N", 0.6667, 0.1667, 0.1237], ["N", 0.8333, 0.5, 0.1237], ["N", 0.0, 0.8333, 0.1237], ["N", 1.0, 0.3333, 0.1237], ["Ga", 0.1667, 0.6667, 0.1652], ["Ga", 0.3333, 1.0, 0.1652], ["Ga", 0.1667, 0.1667, 0.1652], ["Ga", 0.3333, 0.5, 0.1652], ["Ga", 0.5, 0.8333, 0.1652], ["Ga", 0.5, 0.3333, 0.1652], ["Ga", 0.6667, 0.6667, 0.1652], ["Ga", 0.8333, 1.0, 0.1652], ["Ga", 0.6667, 0.1667, 0.1652], ["Ga", 0.8333, 0.5, 0.1652], ["Ga", 0.0, 0.8333, 0.1652], ["Ga", 1.0, 0.3333, 0.1652], ["N", 0.0, 0.5, 0.1788], ["N", 0.1667, 0.8333, 0.1788], ["N", 0.0, 0.0, 0.1788], ["N", 0.1667, 0.3333, 0.1788], ["N", 0.3333, 0.6667, 0.1788], ["N", 0.3333, 0.1667, 0.1788], ["N", 0.5, 0.5, 0.1788], ["N", 0.6667, 0.8333, 0.1788], ["N", 0.5, 0.0, 0.1788], ["N", 0.6667, 0.3333, 0.1788], ["N", 0.8333, 0.6667, 0.1788], ["N", 0.8333, 0.1667, 0.1788], ["Ga", 0.0, 0.5, 0.2203], ["Ga", 0.1667, 0.8333, 0.2203], ["Ga", 0.0, 0.0, 0.2203], ["Ga", 0.1667, 0.3333, 0.2203], ["Ga", 0.3333, 0.6667, 0.2203], ["Ga", 0.3333, 0.1667, 0.2203], ["Ga", 0.5, 0.5, 0.2203], ["Ga", 0.6667, 0.8333, 0.2203], ["Ga", 0.5, 0.0, 0.2203], ["Ga", 0.6667, 0.3333, 0.2203], ["Ga", 0.8333, 0.6667, 0.2203], ["Ga", 0.8333, 0.1667, 0.2203], ["N", 0.1667, 0.6667, 0.2338], ["N", 0.3333, 1.0, 0.2338], ["N", 0.1667, 0.1667, 0.2338], ["N", 0.3333, 0.5, 0.2338], ["N", 0.5, 0.8333, 0.2338], ["N", 0.5, 0.3333, 0.2338], ["N", 0.6667, 0.6667, 0.2338], ["N", 0.8333, 1.0, 0.2338], ["N", 0.6667, 0.1667, 0.2338], ["N", 0.8333, 0.5, 0.2338], ["N", 0.0, 0.8333, 0.2338], ["N", 1.0, 0.3333, 0.2338], ["H", 0.3333, 1.0, 0.2555], ["H", 0.1667, 0.1667, 0.2555], ["H", 0.3333, 0.5, 0.2555], ["H", 0.5, 0.8333, 0.2555], ["H", 0.6667, 0.6667, 0.2555], ["H", 0.6667, 0.1667, 0.2555], ["H", 0.8333, 0.5, 0.2555], ["H", 0.0, 0.8333, 0.2555], ["H", 1.0, 0.3333, 0.2555], ["O", 0.865, 0.8175, 0.7414], ["Hf", 0.8349, 0.8566, 0.6564], ["O", 0.696, 0.3463, 0.6332], ["Hf", 0.1903, 0.0125, 0.8269], ["O", 0.1864, 0.9475, 0.746], ["O", 0.1194, 0.139, 0.7488], ["O", 0.171, 0.9919, 0.9064], ["O", 0.7745, 0.1073, 0.8537], ["O", 0.1712, 0.3534, 0.6326], ["O", 0.1553, 0.33, 0.9621], ["O", 0.4535, 0.096, 0.7406], ["O", 0.3425, 0.6844, 0.9597], ["O", 0.9953, 0.1486, 0.9097], ["O", 0.1851, 0.833, 0.9605], ["In", 0.9361, 0.9893, 0.7726], ["O", 0.8261, 0.1604, 0.9601], ["O", 0.2742, 0.3704, 0.6841], ["In", 0.3598, 0.0247, 0.6567], ["O", 0.813, 0.0337, 0.7419], ["Hf", 0.3134, 0.1558, 0.7591], ["O", 0.6621, 0.8517, 0.9584], ["O", 0.3174, 0.1792, 0.8573], ["O", 0.4691, 0.9356, 0.853], ["O", 0.6517, 0.4762, 0.9055], ["O", 0.8353, 0.8149, 0.9038], ["In", 0.0116, 0.796, 0.8842], ["Hf", 0.4166, 0.4913, 0.7142], ["O", 0.7524, 0.2007, 0.6947], ["O", 0.2874, 0.9383, 0.8031], ["In", 0.0119, 0.6776, 0.6598], ["O", 0.343, 0.6659, 0.6346], ["O", 0.0181, 0.3476, 0.6814], ["Hf", 0.1494, 0.1462, 0.8873], ["O", 0.5035, 0.5082, 0.962], ["O", 0.8178, 0.322, 0.9157], ["O", 0.4458, 0.7955, 0.8031], ["In", 0.365, 0.65, 0.7718], ["O", 0.0017, 0.6487, 0.9141], ["O", 0.1684, 0.5017, 0.9131], ["Hf", 0.6163, 0.0943, 0.8728], ["O", 0.61, 0.2591, 0.8591], ["O", 0.5194, 0.4852, 0.6338], ["O", 0.4923, 0.0058, 0.96], ["O", 0.3959, 0.3279, 0.7379], ["O", 0.3035, 0.1546, 0.6349], ["O", 0.4909, 0.9697, 0.6345], ["In", 0.9639, 0.1645, 0.8404], ["Hf", 0.9106, 0.1881, 0.7111], ["Hf", 0.5021, 0.3103, 0.8826], ["O", 0.9938, 0.0735, 0.6892], ["O", 0.0098, 0.5012, 0.6355], ["Hf", 0.2162, 0.5074, 0.6633], ["O", 0.5082, 0.2443, 0.6787], ["O", 0.8209, 0.4926, 0.6787], ["O", 0.4956, 0.1513, 0.9106], ["O", 0.6367, 0.0045, 0.9116], ["O", 0.0097, 0.9973, 0.9617], ["O", 0.1475, 0.631, 0.6852], ["Hf", 0.5066, 0.8153, 0.6606], ["O", 0.0025, 0.6578, 0.7385], ["In", 0.101, 0.5488, 0.7264], ["O", 0.2265, 0.9673, 0.6922], ["In", 0.3362, 0.3406, 0.9477], ["In", 0.8576, 0.957, 0.9345], ["O", 0.1718, 0.839, 0.636], ["In", 0.3338, 0.3618, 0.8283], ["O", 0.9894, 0.0073, 0.634], ["O", 0.4863, 0.4747, 0.8602], ["O", 0.2532, 0.4911, 0.7393], ["O", 0.6097, 0.5461, 0.6968], ["O", 0.0011, 0.4991, 0.9597], ["O", 0.6998, 0.7773, 0.8458], ["In", 0.1288, 0.3216, 0.7685], ["Hf", 0.2728, 0.7758, 0.8282], ["O", 0.681, 0.3352, 0.9609], ["In", 0.6896, 0.8309, 0.727], ["Hf", 0.1639, 0.6578, 0.9359], ["In", 0.6133, 0.2555, 0.7164], ["O", 0.5047, 0.684, 0.9019], ["O", 0.164, 0.849, 0.8521], ["Hf", 0.6922, 0.6602, 0.878], ["O", 0.9885, 0.1677, 0.7976], ["O", 0.0306, 0.9057, 0.7976], ["Hf", 0.501, 0.8103, 0.9312], ["O", 0.2808, 0.7497, 0.7454], ["O", 0.9825, 0.3333, 0.7409], ["In", 0.3143, 0.5134, 0.8836], ["O", 0.8429, 0.644, 0.8632], ["O", 0.6641, 0.8273, 0.6327], ["O", 0.8343, 0.1815, 0.6333], ["O", 0.1416, 0.6476, 0.7997], ["In", 0.0484, 0.9461, 0.714], ["O", 0.29, 0.4567, 0.7955], ["O", 0.0388, 0.0277, 0.8536], ["In", 0.1565, 0.1893, 0.6573], ["Hf", 0.8104, 0.5063, 0.9327], ["In", 0.002, 0.3182, 0.9332], ["Hf", 0.6167, 0.4352, 0.6611], ["In", 0.8089, 0.6001, 0.7196], ["O", 0.9189, 0.7784, 0.6865], ["Hf", 0.3317, 0.9135, 0.7209], ["O", 0.2959, 0.1955, 0.8], ["O", 0.1641, 0.3151, 0.8583], ["O", 0.4513, 0.921, 0.6889], ["In", 0.0972, 0.775, 0.7752], ["O", 0.8355, 0.6916, 0.6351], ["O", 0.3294, 0.8303, 0.9164], ["Hf", 0.8479, 0.3273, 0.6576], ["O", 0.3213, 0.6447, 0.8516], ["O", 0.5227, 0.6639, 0.7434], ["O", 0.8263, 0.6374, 0.9611], ["O", 0.3227, 0.3187, 0.9046], ["Hf", 0.3137, 0.9969, 0.9348], ["O", 0.4034, 0.6377, 0.6852], ["O", 0.3328, 0.1548, 0.961], ["Hf", 0.6667, 0.1683, 0.9395], ["O", 0.6921, 0.8657, 0.6843], ["O", 0.715, 0.4185, 0.7414], ["In", 0.536, 0.795, 0.8414]]}, "definitions": "The barrier for holes is the channel's valence edge less the insulator's, and that for electrons is the insulator's conduction edge less the channel's. By our own rule, the glass's valence edge passes over one filled level for every 20 anions, which in oxides usually puts it 0.2 to 0.7 eV under the highest, and with nitrogen can put it further. Its conduction edge passes over up to as many empty levels that are spread over fewer than ten atoms.", "run_times": ["r²SCAN and HSE06 on the channel's crystal (4 atoms): 11 s on 16 vCPUs (Intel Xeon).", "melt, quench and vibrations of the glass with PET-MAD, 6 runs (110 atoms): 1,872 to 2,342 s each on 4 vCPUs (AMD EPYC).", "r²SCAN relaxation of the glass in the DFT code, 6 runs (110 atoms): 226 to 699 s each on 16 vCPUs (Intel Xeon).", "levels of the glass in the DFT code, once with HSE06 and twice with dielectric-dependent PBE0, 6 runs (110 atoms): 588 to 1,916 s each on 16 vCPUs (AMD EPYC, Intel Xeon).", "melt and quench of the insulator on the channel with PET-MAD, 10 runs (287 atoms): 1,020 to 1,874 s each on 16 vCPUs (AMD EPYC, Intel Xeon).", "r²SCAN relaxation of the stack in the DFT code, 10 runs (377 atoms): 454 to 1,909 s each on 16 vCPUs (Intel Xeon)."]}